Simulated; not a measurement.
{"material": "amorphous Si₇₁Al₂₄Mg₅ oxide", "family": "silicate glasses and oxynitrides", "design": {"base": "Si", "second": "Al", "second_percent": 24, "third": "Mg", "third_percent": 5, "fourth": null, "fourth_percent": 0, "nitrogen": 0}, "nominal_atomic_percent": {"Al": 8.48, "Mg": 1.77, "O": 64.66, "Si": 25.09}, "method": "The learned potential PET-MAD-S 1.6 cooled 6 melts of about 100 atoms (starting temperature 4000 to 4300 K) at 87 to 95 K/ps, with its pressure corrected to DFT's, to 45% of their starting temperature, and then to 300 K in a few ps. r²SCAN+rVV10 then relaxed each glass's atoms and volume at 0 K. Springs kept the hot anions from pairing. So fast a quench leaves more disorder than a real glass has, and the composition may really crystallise or unmix. VASP then calculated the cells in r²SCAN+rVV10 at one k-point, without spin. A cell counts as relaxed if no force is over 0.15 eV/Å. A learned potential proposes how the ions follow a strain or a field, and directions in which it slides are pinned. That can leave one cell's modulus a fifth too high. The moduli are Voigt's averages, an upper bound. Neighbours are counted within 1.32 times the cation's usual distance to its three nearest anions, and their means are over the cations. The mean bond length averages each kind of bond's median. The formation energy is from the elements' crystals and molecules, whose runs had their own cutoff and k-meshes, with no correction. The electrons' responses are plain r²SCAN's. The spectrum is of independent electrons on a finer mesh, with the empty bands raised by HSE06's shift. Tauc's line is fitted where α is 30,000 to 200,000 per cm, and no gap is given where it ends well below the cells' lowest transitions. The index is at 633 nm, from ε∞ in a finite field, with that spectrum's dispersion.", "check_against_measurements": {"summary": "Against measurements on dense films and bulk glasses of oxides and oxynitrides, this method's mean error, and its root-mean-square error in a change, were: density 1% low and 5% (45 cases); Young's modulus 18% low and 21% (29 cases); index 1% high and 3% (34 cases); dielectric constant κ 3% low and 37% (76 cases); Tauc gap 13% low and 23% (31 cases, and 1 with no value). Over amorphous materials of all sorts, they were 1% high and 2% for 50 bond lengths, and 1% high and 13% for 53 coordination numbers. No formation energy or thermal conductivity was compared.", "properties": {"density": {"bar": "met", "least_change_taken_as_resolved": "12%"}, "Young's modulus": {"bar": "missed, with an error in a change of 21% (23% among films), against a bar of 11% and 64% for predicting no change", "least_change_taken_as_resolved": "26%"}, "refractive index": {"bar": "missed, with an error in a change of 4.1% among films, against a bar of 3.5% and 19% for predicting no change", "least_change_taken_as_resolved": "7%"}, "dielectric constant κ": {"bar": "missed, with an error in a change of 37% (45% among films), against a bar of 15% and 90% for predicting no change", "least_change_taken_as_resolved": "57%"}, "Tauc gap": {"bar": "missed, with an error in a change of 23%, against a bar of 9% and 39% for predicting no change", "least_change_taken_as_resolved": "26%"}, "mean bond length": {"bar": "missed, with an error in a change of 2.7% among films, against a bar of 2% and 22% for predicting no change", "least_change_taken_as_resolved": "4%"}, "mean coordination number": {"bar": "missed, with an error in a change of 13% (15% among films), against a bar of 10% and 69% for predicting no change", "least_change_taken_as_resolved": "17%"}}}, "density_g_per_cm3": {"mean": 2.431, "standard_error": 0.037, "cells": 6}, "youngs_modulus_gpa": {"mean": 75.695, "standard_error": 3.64, "cells": 6}, "refractive_index": {"mean": 1.51, "standard_error": 0.011, "cells": 4}, "static_dielectric_constant": {"mean": 4.759, "standard_error": 0.118, "cells": 4}, "tauc_gap_ev": {"mean": 6.628, "standard_error": 0.137, "cells": 4}, "mean_coordination": {"mean": 4.09, "standard_error": 0.027, "cells": 6}, "mean_bond_length_angstrom": {"mean": 1.687, "standard_error": 0.004, "cells": 6}, "formation_energy_ev_per_atom": {"mean": -2.991, "standard_error": 0.005, "cells": 6}, "reuss_lower_bound_on_youngs_modulus_gpa": 69.627, "neighbours": {"Al": {"O": {"number": 4.2, "median_distance_angstrom": 1.771}}, "Mg": {"O": {"number": 4.818, "median_distance_angstrom": 2.098}}, "O": {"Al": {"number": 0.544, "median_distance_angstrom": 1.771}, "Mg": {"number": 0.137, "median_distance_angstrom": 2.098}, "Si": {"number": 1.554, "median_distance_angstrom": 1.621}}, "Si": {"O": {"number": 4.0, "median_distance_angstrom": 1.621}}}, "spectrum": {"note": "Near and below the gap it includes the defect states that so fast a quench leaves.", "photon_energy_ev": [5.6, 6.1, 6.6, 7.1, 7.6, 8.1, 8.6, 9.1, 9.6], "epsilon_2": [0.001, 0.004, 0.016, 0.056, 0.135, 0.253, 0.389, 0.578, 0.808]}, "notes_on_the_results": {"remarks": ["HSE06's highest filled and lowest empty levels at Γ, which may be a defect's, lie 6.33, 5.69, 5.62, 5.45 eV apart in the cells. It puts the six levels on each side of the gap 1.13 eV further apart, on average, than r²SCAN does.", "Tauc's line is fitted to the cells' mean r²SCAN spectrum of independent electrons, raised by that much, where α is 30,000 to 200,000 cm⁻¹. α first reaches 10,000 cm⁻¹ at 7.05 eV and 100,000 cm⁻¹ at 8.65 eV.", "The cells' own indices are 1.517, 1.479, 1.511, 1.532, and those cells' mean density is 2.405 g/cm³."]}, "run_times": ["melt and quench on the learned potential PET-MAD-S 1.6 (with VASP's single points, to correct its pressure), 6 runs (99 to 102 atoms): 3,225 to 3,565 s each on 4 vCPUs (Intel Xeon).", "r²SCAN+rVV10 relaxation in VASP, 6 runs (99 to 102 atoms): 324 to 429 s each on 16 vCPUs (AMD EPYC).", "r²SCAN response to a field in VASP, 4 runs (99 to 102 atoms): 1,233 to 1,913 s each on 16 vCPUs (AMD EPYC).", "r²SCAN response to a field in VASP (again, by damped steps, as the Born charges had missed their sum rule), 3 runs (99 to 102 atoms): 1,184 to 1,600 s each on 16 vCPUs (AMD EPYC, Intel Xeon).", "r²SCAN+rVV10 force constants in VASP, 4 runs (99 to 102 atoms): 482 to 623 s each on 16 vCPUs (AMD EPYC).", "r²SCAN+rVV10 elastic constants in VASP, 6 runs (99 to 102 atoms): 667 to 1,170 s each on 16 vCPUs (AMD EPYC).", "HSE06 levels in VASP, 4 runs (99 to 102 atoms): 137 to 887 s each on 16 vCPUs (AMD EPYC).", "r²SCAN optical spectrum in VASP, 4 runs (99 to 102 atoms): 535 to 1,360 s each on 16 vCPUs (AMD EPYC)."]}